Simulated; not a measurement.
{"material": "monolayer ZrNCl on TiTe₂", "family": "contacts to monolayer semiconductors", "design": {"channel": "ZrNCl", "contact": "TiTe2", "face": null}, "system": "monolayer ZrNCl on TiTe₂", "channel": "ZrNCl", "contact": "TiTe₂", "contact_structure": "1T", "contact_face": "(0001)", "method": "One unstrained sheet on a slab of the contact, relaxed in r²SCAN+rVV10 by our DFT code, with 0.1 eV of Gaussian smearing, from a structure that the learned potential PET-MAD had chosen and relaxed. The free sheet's HSE06 band edges, with spin–orbit shifts from r²SCAN in VASP, are placed by the electrostatic potential at the sheet's innermost atoms. The values are the cells' weighted mean.", "check_against_measurements": {"summary": "Against published spectra of 18 monolayers on clean conductors (such as those of Bruix et al.), hole barriers were 0.20 eV off (root mean square, and 0.64 at worst), and the change from one channel to another 0.13 eV off, while three monolayer transistors' electron barriers (Xing et al. and Liu et al.) were 0.16 to 0.63 eV under the calculated ones. The change from one contact to another is much less sure: in those spectra it was 0.23 eV off, no better than predicting no change (0.20), and in devices, mostly of thicker flakes that were calculated as one sheet, it was 0.34 eV off against 0.42, a gain that rests on one laboratory's series, with only 5 of 14 large calculated changes measured at half their size or more. One more measured contact gave no result, as its relaxation didn't settle. A later comparison, with one spectrum each of MoSSe, WSSe, PtTe₂, phosphorene, arsenene and PbI₂ (such as that of Sakano et al.), was worse: their hole barriers were 0.38 eV off (0.73 for phosphorene), and a change of channel 0.41 eV, against 0.73 for predicting none. Beyond those, only the dichalcogenides of Mo and W, PtSe₂, InSe and GaSe were compared. The other properties, the metallic compounds and most of the other contacts weren't.", "properties": {"electron barrier": {"bar": "missed, with an error of 0.23 eV in a change of contact in spectra, against 0.20 for predicting no change, though it met the bar in devices and, over all the spectra, for a change of channel", "least_change_taken_as_resolved": "0.45 eV"}, "hole barrier": {"bar": "missed, with an error of 0.23 eV in a change of contact in spectra, against 0.20 for predicting no change, though it met the bar in devices and, over all the spectra, for a change of channel", "least_change_taken_as_resolved": "0.45 eV"}}, "failed": {"a barrier's change between two contacts, against spectra": "an error in a change of 0.23 eV, against a bar of 0.40 and 0.20 for predicting no change, though it beat that against devices"}}, "limits": "This is an ideal, clean and static contact to an undoped sheet, unlike a metal that is evaporated straight onto one. The free sheet's edges are moved rigidly, which leaves out the contact's screening of the gap and the mixing of their states. Barriers read from transistors can be far lower. Only pure Fe, Co and Ni have spin, and no charge density wave is looked for. The sheet can shift one thin slab's work function by up to about 0.3 eV.", "definitions": "The electron barrier is the sheet's conduction edge less the Fermi level, and the hole barrier the Fermi level less its valence edge. The spacing is between the two facing planes of atoms. The work of separation parts the two without letting either relax.", "free_sheet": {"structure": "β", "lattice_A": [3.604, 3.604], "ionisation_energy_eV": 7.379, "electron_affinity_eV": 4.498}, "values": {"electron_barrier_eV": 0.375, "hole_barrier_eV": 2.506, "work_function_of_slab_underside_eV": 4.987, "vacuum_level_change_on_adding_sheet_eV": -0.098, "rigid_work_of_separation_J_per_m2": 0.219, "spacing_between_outer_planes_A": 3.574}, "cells": [{"contact_thickness": "2 layers", "contact_strains": [-0.0088, -0.0088], "area_A2": 146.2, "weight": 1, "values": {"electron_barrier_eV": 0.375, "hole_barrier_eV": 2.506, "work_function_of_slab_underside_eV": 4.987, "vacuum_level_change_on_adding_sheet_eV": -0.098, "rigid_work_of_separation_J_per_m2": 0.219, "spacing_between_outer_planes_A": 3.574}, "largest_force_eV_per_A": 0.003, "structure_from_learned_potential": {"cell_A": [[-3.604, 12.483, 0.0], [-9.009, -9.363, 0.0], [0.0, 0.0, 34.052]], "symbols": ["Zr", "Zr", "N", "N", "Cl", "Cl", "Zr", "Zr", "N", "N", "Cl", "Cl", "Zr", "Zr", "N", "N", "Cl", "Cl", "Zr", "Zr", "N", "N", "Cl", "Cl", "Zr", "Zr", "N", "N", "Cl", "Cl", "Zr", "Zr", "N", "N", "Cl", "Cl", "Zr", "Zr", "N", "N", "Cl", "Cl", "Zr", "Zr", "N", "N", "Cl", "Cl", "Zr", "Zr", "N", "N", "Cl", "Cl", "Zr", "Zr", "N", "N", "Cl", "Cl", "Zr", "Zr", "N", "N", "Cl", "Cl", "Zr", "Zr", "N", "N", "Cl", "Cl", "Zr", "Zr", "N", "N", "Cl", "Cl", "Te", "Te", "Te", "Te", "Te", "Te", "Te", "Te", "Te", "Te", "Te", "Te", "Ti", "Ti", "Ti", "Ti", "Ti", "Ti", "Ti", "Ti", "Ti", "Ti", "Ti", "Ti", "Te", "Te", "Te", "Te", "Te", "Te", "Te", "Te", "Te", "Te", "Te", "Te", "Te", "Te", "Te", "Te", "Te", "Te", "Te", "Te", "Te", "Te", "Te", "Te", "Ti", "Ti", "Ti", "Ti", "Ti", "Ti", "Ti", "Ti", "Ti", "Ti", "Ti", "Ti", "Te", "Te", "Te", "Te", "Te", "Te", "Te", "Te", "Te", "Te", "Te", "Te"], "positions_A": [[-18.358, -4.636, 25.243], [-16.559, -3.596, 22.622], [-18.357, -4.638, 23.068], [-16.558, -3.596, 24.786], [-18.362, -2.559, 27.047], [-18.372, -2.564, 20.802], [-20.163, -1.519, 25.247], [-18.366, -0.478, 22.628], [-20.166, -1.521, 23.074], [-18.363, -0.479, 24.79], [-20.164, 0.563, 27.051], [-20.174, 0.558, 20.83], [-21.964, 1.607, 25.253], [-20.162, 2.645, 22.636], [-21.965, 1.606, 23.082], [-20.16, 2.646, 24.796], [-21.965, 3.688, 27.052], [-21.951, 3.685, 20.83], [-16.56, -1.515, 25.243], [-14.762, -0.472, 22.625], [-16.562, -1.517, 23.068], [-14.762, -0.473, 24.788], [-16.563, 0.565, 27.048], [-16.566, 0.561, 20.807], [-18.359, 1.605, 25.248], [-16.561, 2.645, 22.625], [-18.36, 1.601, 23.075], [-16.559, 2.647, 24.789], [-18.359, 3.689, 27.049], [-18.354, 3.672, 20.815], [-20.157, 4.729, 25.248], [-18.358, 5.769, 22.625], [-20.155, 4.726, 23.075], [-18.356, 5.77, 24.788], [-20.161, 6.809, 27.048], [-20.146, 6.802, 20.802], [-14.757, 1.608, 25.244], [-12.955, 2.646, 22.625], [-14.758, 1.607, 23.068], [-12.955, 2.645, 24.788], [-14.759, 3.687, 27.047], [-14.757, 3.687, 20.801], [-16.556, 4.728, 25.244], [-14.757, 5.768, 22.624], [-16.556, 4.726, 23.068], [-14.755, 5.767, 24.788], [-16.56, 6.81, 27.048], [-16.56, 6.816, 20.806], [-18.359, 7.851, 25.243], [-16.561, 8.894, 22.628], [-18.359, 7.851, 23.068], [-16.559, 8.892, 24.79], [-18.365, 9.93, 27.047], [-18.363, 9.944, 20.801], [-11.151, 1.609, 25.248], [-9.347, 2.645, 22.629], [-11.15, 1.609, 23.075], [-9.346, 2.645, 24.791], [-11.154, 3.685, 27.048], [-11.144, 3.686, 20.807], [-12.954, 4.726, 25.244], [-11.154, 5.763, 22.625], [-12.956, 4.725, 23.068], [-11.152, 5.761, 24.788], [-12.957, 6.804, 27.048], [-12.972, 6.81, 20.811], [-14.758, 7.849, 25.248], [-12.958, 8.888, 22.635], [-14.761, 7.849, 23.074], [-12.956, 8.886, 24.795], [-14.762, 9.929, 27.051], [-14.762, 9.945, 20.828], [-16.561, 10.974, 25.248], [-14.757, 12.012, 22.635], [-16.562, 10.975, 23.074], [-14.758, 12.01, 24.795], [-16.565, 13.051, 27.049], [-16.55, 13.066, 20.813], [-0.004, -0.006, 17.266], [-1.786, 6.239, 17.237], [-2.689, 2.604, 17.268], [-3.604, -1.026, 17.266], [-4.496, -4.67, 17.279], [-4.502, 8.835, 17.26], [-5.398, 5.198, 17.279], [-6.312, 1.572, 17.257], [-7.202, -2.064, 17.235], [-8.095, -5.715, 17.26], [-9.016, 4.164, 17.276], [-9.917, 0.518, 17.233], [-2.095, 0.512, 15.538], [-3.9, 6.745, 15.536], [-4.792, 3.116, 15.543], [-5.694, -0.516, 15.527], [-6.59, -4.169, 15.535], [-3.0, -3.126, 15.544], [-7.5, 5.713, 15.558], [-8.407, 2.079, 15.531], [-9.302, -1.57, 15.509], [-10.194, -5.219, 15.529], [-7.502, -7.816, 15.542], [-12.018, 1.029, 15.526], [-5.11, 10.926, 13.799], [-3.299, 4.68, 13.801], [-4.196, 1.052, 13.799], [-5.096, -2.596, 13.801], [-9.599, 6.24, 13.811], [-6.009, 7.282, 13.812], [-6.901, 3.654, 13.81], [-7.801, 0.014, 13.791], [-8.696, -3.646, 13.793], [-0.592, 2.077, 13.799], [-10.512, 2.607, 13.799], [-2.409, 8.321, 13.792], [0.0, 0.0, 10.461], [-1.802, 6.242, 10.461], [-2.703, 2.601, 10.461], [-3.604, -1.04, 10.461], [-4.505, -4.681, 10.461], [-4.505, 8.842, 10.461], [-5.406, 5.201, 10.461], [-6.306, 1.56, 10.461], [-7.207, -2.081, 10.461], [-8.108, -5.722, 10.461], [-9.009, 4.161, 10.461], [-9.91, 0.52, 10.461], [-2.102, 0.52, 8.734], [-3.904, 6.762, 8.734], [-4.805, 3.121, 8.734], [-5.706, -0.52, 8.734], [-6.607, -4.161, 8.734], [-3.003, -3.121, 8.734], [-7.508, 5.722, 8.734], [-8.408, 2.081, 8.734], [-9.309, -1.56, 8.734], [-10.21, -5.201, 8.734], [-7.508, -7.802, 8.734], [-12.012, 1.04, 8.734], [-5.105, 10.923, 7.0], [-3.303, 4.681, 7.0], [-4.204, 1.04, 7.0], [-5.105, -2.601, 7.0], [-9.61, 6.242, 7.0], [-6.006, 7.282, 7.0], [-6.907, 3.641, 7.0], [-7.808, 0.0, 7.0], [-8.709, -3.641, 7.0], [-0.601, 2.081, 7.0], [-10.511, 2.601, 7.0], [-2.402, 8.322, 7.0]]}, "structure_after_dft": {"cell_A": [[-3.604, 12.483, 0.0], [-9.009, -9.363, 0.0], [0.0, 0.0, 34.052]], "symbols": ["Zr", "Zr", "N", "N", "Cl", "Cl", "Zr", "Zr", "N", "N", "Cl", "Cl", "Zr", "Zr", "N", "N", "Cl", "Cl", "Zr", "Zr", "N", "N", "Cl", "Cl", "Zr", "Zr", "N", "N", "Cl", "Cl", "Zr", "Zr", "N", "N", "Cl", "Cl", "Zr", "Zr", "N", "N", "Cl", "Cl", "Zr", "Zr", "N", "N", "Cl", "Cl", "Zr", "Zr", "N", "N", "Cl", "Cl", "Zr", "Zr", "N", "N", "Cl", "Cl", "Zr", "Zr", "N", "N", "Cl", "Cl", "Zr", "Zr", "N", "N", "Cl", "Cl", "Zr", "Zr", "N", "N", "Cl", "Cl", "Te", "Te", "Te", "Te", "Te", "Te", "Te", "Te", "Te", "Te", "Te", "Te", "Ti", "Ti", "Ti", "Ti", "Ti", "Ti", "Ti", "Ti", "Ti", "Ti", "Ti", "Ti", "Te", "Te", "Te", "Te", "Te", "Te", "Te", "Te", "Te", "Te", "Te", "Te", "Te", "Te", "Te", "Te", "Te", "Te", "Te", "Te", "Te", "Te", "Te", "Te", "Ti", "Ti", "Ti", "Ti", "Ti", "Ti", "Ti", "Ti", "Ti", "Ti", "Ti", "Ti", "Te", "Te", "Te", "Te", "Te", "Te", "Te", "Te", "Te", "Te", "Te", "Te"], "positions_A": [[-18.359, -4.636, 25.218], [-16.558, -3.595, 22.594], [-18.358, -4.636, 23.049], [-16.558, -3.595, 24.763], [-18.36, -2.557, 27.023], [-18.369, -2.561, 20.788], [-20.163, -1.518, 25.221], [-18.363, -0.477, 22.599], [-20.165, -1.519, 23.054], [-18.362, -0.477, 24.766], [-20.161, 0.564, 27.025], [-20.173, 0.557, 20.811], [-21.964, 1.607, 25.225], [-20.161, 2.645, 22.606], [-21.964, 1.607, 23.06], [-20.16, 2.646, 24.77], [-21.963, 3.689, 27.025], [-21.95, 3.685, 20.812], [-16.559, -1.515, 25.218], [-14.758, -0.473, 22.595], [-16.56, -1.516, 23.049], [-14.76, -0.472, 24.764], [-16.559, 0.566, 27.022], [-16.564, 0.559, 20.79], [-18.358, 1.604, 25.221], [-16.559, 2.645, 22.594], [-18.359, 1.602, 23.054], [-16.558, 2.647, 24.763], [-18.357, 3.688, 27.023], [-18.355, 3.672, 20.798], [-20.158, 4.728, 25.221], [-18.358, 5.768, 22.596], [-20.156, 4.727, 23.054], [-18.357, 5.77, 24.764], [-20.16, 6.809, 27.023], [-20.151, 6.802, 20.789], [-14.757, 1.608, 25.217], [-12.954, 2.647, 22.594], [-14.756, 1.607, 23.047], [-12.955, 2.647, 24.763], [-14.756, 3.687, 27.021], [-14.756, 3.686, 20.784], [-16.557, 4.727, 25.217], [-14.758, 5.768, 22.593], [-16.557, 4.726, 23.047], [-14.756, 5.768, 24.763], [-16.558, 6.808, 27.022], [-16.561, 6.814, 20.789], [-18.36, 7.85, 25.218], [-16.56, 8.892, 22.598], [-18.36, 7.85, 23.049], [-16.56, 8.892, 24.766], [-18.362, 9.93, 27.023], [-18.361, 9.939, 20.787], [-11.152, 1.609, 25.221], [-9.347, 2.646, 22.599], [-11.15, 1.61, 23.053], [-9.348, 2.647, 24.766], [-11.153, 3.686, 27.022], [-11.145, 3.687, 20.79], [-12.955, 4.727, 25.217], [-11.153, 5.766, 22.595], [-12.956, 4.727, 23.047], [-11.152, 5.764, 24.764], [-12.955, 6.805, 27.023], [-12.969, 6.811, 20.795], [-14.759, 7.848, 25.22], [-12.957, 8.888, 22.604], [-14.761, 7.849, 23.052], [-12.956, 8.887, 24.769], [-14.759, 9.929, 27.025], [-14.761, 9.944, 20.81], [-16.561, 10.972, 25.221], [-14.756, 12.012, 22.605], [-16.561, 10.974, 23.053], [-14.758, 12.012, 24.77], [-16.561, 13.052, 27.023], [-16.549, 13.062, 20.796], [-0.007, -0.008, 17.226], [-1.789, 6.233, 17.204], [-2.693, 2.599, 17.227], [-3.607, -1.03, 17.226], [-4.501, -4.674, 17.236], [-4.507, 8.832, 17.222], [-5.401, 5.196, 17.236], [-6.314, 1.569, 17.219], [-7.204, -2.068, 17.202], [-8.097, -5.721, 17.222], [-9.017, 4.159, 17.234], [-9.922, 0.514, 17.201], [-2.102, 0.521, 15.501], [-3.904, 6.754, 15.501], [-4.801, 3.124, 15.506], [-5.703, -0.508, 15.493], [-6.599, -4.159, 15.5], [-3.006, -3.119, 15.507], [-7.508, 5.722, 15.517], [-8.415, 2.085, 15.498], [-9.309, -1.561, 15.481], [-10.201, -5.209, 15.495], [-7.508, -7.806, 15.505], [-12.023, 1.036, 15.494], [-5.113, 10.922, 13.791], [-3.301, 4.677, 13.792], [-4.201, 1.048, 13.79], [-5.101, -2.598, 13.792], [-9.604, 6.238, 13.8], [-6.01, 7.279, 13.801], [-6.906, 3.647, 13.8], [-7.807, 0.008, 13.784], [-8.7, -3.647, 13.785], [-0.596, 2.074, 13.79], [-10.516, 2.601, 13.791], [-2.41, 8.317, 13.785], [0.0, 0.0, 10.511], [-1.802, 6.242, 10.511], [-2.703, 2.601, 10.511], [-3.604, -1.04, 10.511], [-4.505, -4.681, 10.511], [-4.505, 8.842, 10.511], [-5.406, 5.201, 10.511], [-6.306, 1.56, 10.511], [-7.207, -2.081, 10.511], [-8.108, -5.722, 10.511], [-9.009, 4.161, 10.511], [-9.91, 0.52, 10.511], [-2.102, 0.52, 8.805], [-3.904, 6.762, 8.805], [-4.805, 3.121, 8.805], [-5.706, -0.52, 8.805], [-6.607, -4.161, 8.805], [-3.003, -3.121, 8.805], [-7.508, 5.722, 8.805], [-8.408, 2.081, 8.805], [-9.309, -1.56, 8.805], [-10.21, -5.201, 8.805], [-7.508, -7.802, 8.805], [-12.012, 1.04, 8.805], [-5.105, 10.923, 7.081], [-3.303, 4.681, 7.081], [-4.204, 1.04, 7.081], [-5.105, -2.601, 7.081], [-9.61, 6.242, 7.081], [-6.006, 7.282, 7.081], [-6.907, 3.641, 7.081], [-7.808, 0.0, 7.081], [-8.709, -3.641, 7.081], [-0.601, 2.081, 7.081], [-10.511, 2.601, 7.081], [-2.402, 8.322, 7.081]]}}], "run_times": ["starting structure from the learned potential PET-MAD (150 atoms): 50 s on 16 vCPUs (Intel Xeon).", "r²SCAN+rVV10 relaxation in our DFT code (150 atoms): 1,889 s on 60 vCPUs (AMD EPYC).", "r²SCAN+rVV10 single point in our DFT code (150 atoms): 379 s on 60 vCPUs (AMD EPYC).", "r²SCAN+rVV10 single points on the whole and its two parts in our DFT code (150 atoms): 155 s on 60 vCPUs (AMD EPYC)."]}